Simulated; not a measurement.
{"formula": "KCu3S2", "space_group": "C2/m", "property": "an insulator's quasiparticle gap, as photoemission measures it", "method": {"name": "G₀W₀, starting from the crystal as relaxed in r²SCAN", "program": "dft", "settings": {"start": "HSE06"}, "as_run": ["G₀W₀ from HSE06, by the DFT code, on the structure that r²SCAN relaxed in the DFT code, with the screening's full dependence on frequency and without spin–orbit coupling or phonons."], "by_quantity": ["band gap, least direct gap: G₀W₀ from HSE06"], "in_general": "One step of many-body perturbation theory corrects a starting functional's band edges for screened exchange and correlation. Excitons, phonons and spin–orbit coupling, which usually lower absorption edges, are left out. Started from r²SCAN it averaged 0.1 eV above 24 simple solids' measured gaps, and started from HSE06 0.3, scattering by 0.2. Those tests extrapolated the basis, where this calculation takes the DFT code's correction for it, and their errors needn't hold where compact d or f levels form a band edge. The DFT code calculates the quasiparticle levels. Our own scripts extrapolate them in k-points, apply the DFT code's correction for the incomplete basis, interpolate the corrections onto the crystal's denser bands, and for heavy atoms may estimate spin–orbit coupling from its effect in r²SCAN."}, "notes": ["G₀W₀ from HSE06, by the DFT code, on the structure that r²SCAN relaxed in the DFT code, with the screening's full dependence on frequency and without spin–orbit coupling or phonons."], "caution": "Some of these results are doubtful; see the notes after them.", "structure": {"cell": {"a": 14.52, "b": 3.869, "c": 8.246, "beta": 113.04}, "sites": [["K", "4i", 0.1338, 0, 0.0434], ["Cu", "4i", 0.0649, 0, 0.4115], ["Cu", "4i", 0.31, 0, 0.5799], ["Cu", "4i", 0.4061, 0, 0.3614], ["S", "4i", 0.1935, 0, 0.691], ["S", "4i", 0.4774, 0, 0.7589]], "relaxed_in": "r²SCAN", "starting_structure": "a measured one from the Crystallography Open Database"}, "values": {"band_gap_by_G₀W₀_from_HSE06_in_eV": 1.9, "least_direct_gap_by_G₀W₀_from_HSE06_in_eV": 1.99, "excess_of_the_least_direct_gap_over_the_band_gap_by_G₀W₀_from_HSE06_in_eV": 0.09}, "notes_on_the_results": {"notes": ["Band gap by G₀W₀: 1.90 eV, indirect, from the zone-boundary point k = (1, 0, −0.5) to Γ. The least direct gap is 1.99 eV, at Γ. Here k is in the reciprocal axes of the conventional cell.", "In HSE06, G₀W₀'s two edge states lie 1.53 eV apart. With bare exact exchange in place of HSE06's exchange and correlation they would lie 8.4 eV apart, so screening takes back 6.5 eV. The quasiparticles' weights Z are 0.76 at the top and 0.80 at the bottom.", "Convergence: 30 k-points, with the screening and the empty bands cut off at 100 eV, give an unconverged 1.49 eV between the final edge states. Extrapolating the mesh, from 15 and 30 points, changes that by +0.03 eV. The DFT code's own correction for the incomplete basis, taken from two further runs on that finer mesh, one without it and one with it and with the program's own choice of bands and screening cutoff, changes those states' separation by +0.39 eV. An edge lies between the mesh's points, where the correction is interpolated. The numerical error is about ±0.25 eV, mostly from the basis. That error's share from the basis isn't measured for this crystal, but is taken as 40% of the correction, and at least 0.25 eV.", "The compact d levels of Cu converge very slowly with the basis in GW, so where they form a band edge, the gap rests on the DFT code's correction for that basis, and may be off by a few tenths of an eV. Spin–orbit coupling changes r²SCAN's gap by under 0.02 eV."], "on_the_method": {"caveats": ["The compact d levels of Cu converge very slowly with the basis in GW, so where they form a band edge, the gap rests on the DFT code's correction for that basis, and may be off by a few tenths of an eV.", "An edge lies between the mesh's points, where the correction is interpolated. The numerical error is about ±0.25 eV, mostly from the basis. That error's share from the basis isn't measured for this crystal, but is taken as 40% of the correction, and at least 0.25 eV."], "uncertainty_of_the_calculation": {"band gap": "0.25 eV"}}}, "run_times": {"this_calculation": ["G₀W₀@HSE06 quasiparticle energies with their ground state (12 atoms, 15 k-points, 562 bands, 100 eV screening cutoff): 85 s on 4 vCPUs (AMD EPYC).", "G₀W₀@HSE06 quasiparticle energies with their ground state (12 atoms, 30 k-points, 562 bands, 100 eV screening cutoff): 47 s on 16 vCPUs (Intel Xeon).", "G₀W₀@HSE06 quasiparticle energies without the basis correction, with their ground state (12 atoms, 30 k-points, 562 bands, 100 eV screening cutoff): 62 s on 16 vCPUs (Intel Xeon).", "G₀W₀@HSE06 quasiparticle energies with the basis correction, with their ground state (12 atoms, 30 k-points, 373 bands, 101 eV screening cutoff): 49 s on 16 vCPUs (Intel Xeon).", "r²SCAN single point with band energies (12 atoms, 108 k-points, bands at 11 k-points): 17 s on 4 vCPUs (AMD EPYC).", "r²SCAN+SOC single point with band energies (12 atoms, 80 k-points, with a search for the band edges over many further k-points): 16 s on 16 vCPUs (AMD EPYC).", "Together these used 53 vCPU-minutes."]}}